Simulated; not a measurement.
{"formula": "CsHgF4", "space_group": "C2/c", "property": "Bader charges", "method": {"name": "r²SCAN, with Bader's analysis of the density", "program": "our DFT code", "known_error": "In our tests on over 100 crystals, our DFT code's and VASP's mean charges of an element differed by 0.01 e in the median, and by about 0.3 e at most, in perchlorates, where our DFT code's match a calculation with all the electrons."}, "notes": ["A Bader charge is not an oxidation state: in a salt it's usually smaller, and in an alloy it also counts how the atoms share the space.", "Our own script averages the atoms' charges, and gives any maximum of the density on a bond between two like atoms of a non-metal or metalloid to those atoms.", "The values leave out spin–orbit coupling.", "The remaining notes are on the crystal's structure and ground state.", "r²SCAN can choose the wrong magnetic order, or give one to a crystal that really has none."], "structure": {"cell": {"a": 13.497, "b": 5.577, "c": 6.632, "beta": 107.37}, "sites": [["Cs", "4e", 0, 0.1951, 0.25], ["Hg", "4c", 0.25, 0.25, 0], ["F", "8f", 0.0967, 0.339, 0.9072], ["F", "8f", 0.2041, 0.0436, 0.6447]], "relaxed_in": "r²SCAN", "starting_structure": "a calculated one from the Alexandria database"}, "values": {"mean_charges_e": {"Cs": 0.94, "Hg": 1.6, "F": -0.63}, "mean_basin_volumes_Å3": {"Cs": 35.0, "Hg": 16.9, "F": 16.8}}, "ground_state": {"method": "r²SCAN", "program": "our DFT code", "energy_above_hull_meV_per_atom": 0, "magnetic_order": "antiferromagnetic"}, "notes_on_the_results": {"notes": ["The remaining notes are on the crystal's structure and ground state.", "At its size, the gap in r²SCAN is typically 20 to 40% too narrow, by our tests, and can be under half the real one."]}, "run_times": {"this_property": ["Our DFT code, r²SCAN single point with Bader charges (24 atoms, 96 k-points, spin-polarised): 28 s on 16 vCPUs (AMD EPYC)."]}}